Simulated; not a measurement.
{"formula": "Zn2Ga6Sn", "space_group": "C2/m", "property": "Mössbauer parameters", "of": {"nucleus": "119Sn"}, "method": {"name": "r²SCAN", "program": "dft", "known_error": "In our tests its isomer shifts missed 27 measured ones by 0.12 mm/s on average, and its splittings were typically a quarter off, and too large for tin(II)."}, "notes": ["The parameters are for atoms at rest. Velocities are for the γ ray of 23.87 keV. The splitting has the sign of eQVzz, for the excited level's tabulated quadrupole moment Q of −132 mb (Stone, IAEA, INDC(NDS)-0833, 2021).", "The isomer shift is against CaSnO₃ or SnO₂, from the density at the nucleus by a straight line that is fitted to the measured shifts of 27 sites. How well it ranks similar crystals hasn't been tested.", "Spin–orbit coupling is left out, which can move the gradients at and beside Sn. In our tests it moved some heavy elements' by next to nothing, and Bi's in Bi₂Se₃ by over half.", "The remaining notes are on the crystal's structure and ground state.", "r²SCAN puts grey tin, the reference for Sn, about 0.1 eV per atom too far below white tin, the metal (against the real difference in Mehl et al., arXiv:2010.07168). So a metal's formation energy can be about 0.1 eV too high for each Sn atom, as our fit to measured intermetallics also finds, with a wide scatter. That changes its energy above the hull only where elemental Sn is a competing phase."], "structure": {"cell": {"a": 4.218, "b": 12.578, "c": 6.494, "beta": 104.21}, "sites": [["Zn", "4g", 0, 0.1796, 0], ["Ga", "4i", 0.3072, 0, 0.134], ["Ga", "8j", 0.0736, 0.3203, 0.3151], ["Sn", "2c", 0, 0, 0.5]], "relaxed_in": "r²SCAN", "starting_structure": "a calculated one from the Alexandria database"}, "values": {"sites": {"Sn": {"isomer_shift_mm_per_s": 2.71, "quadrupole_splitting_mm_per_s": -0.75, "Vzz_1e21_V_per_m2": 8.93, "asymmetry": 0.22, "Vzz_axis": "towards a neighbouring Ga"}}}, "ground_state": {"method": "r²SCAN", "program": "dft", "energy_above_hull_meV_per_atom": 85, "magnetic_order": "none"}, "notes_on_the_results": {"notes": ["By Löwdin's projections, Sn's valence shell holds 1.48 s and 2.12 p electrons, of which the p orbital along the axis of Vzz holds 0.64 electrons, and the two across it 0.74 each on average. These counts move charge from anions to cations, so they compare only between sites with like neighbours, and to about 0.03 electron. In our tests an imbalance of under 0.2 electron followed the gradient poorly. In a few test crystals an s electron was worth about +3.6 mm/s of shift, and a p electron −0.4."]}, "run_times": {"this_property": ["r²SCAN single point with electric field gradients, 2 runs (9 atoms): 23 s (1,176 k-points) and 44 s (2,430 k-points) on 16 vCPUs (AMD EPYC).", "r²SCAN single point (9 atoms, 560 k-points): 16 s on 16 vCPUs (AMD EPYC).", "Together these used 22 vCPU-minutes."]}}